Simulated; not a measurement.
{"material": "amorphous Si₆₆Zr₂₃Zn₁₁ oxide", "family": "silicate glasses and oxynitrides", "design": {"base": "Si", "second": "Zr", "second_percent": 23, "third": "Zn", "third_percent": 11, "fourth": null, "fourth_percent": 0, "nitrogen": 0}, "nominal_atomic_percent": {"O": 65.4, "Si": 22.84, "Zn": 3.81, "Zr": 7.96}, "method": "One cell of this glass, which learned potentials quenched from the melt and DFT then relaxed. One cell's values scatter about the glass's. Springs kept the hot anions from pairing. So fast a quench leaves more disorder than a real glass has, and the composition may really crystallise or unmix. VASP then calculated the cells in r²SCAN+rVV10 at one k-point, without spin. A cell counts as relaxed if no force is over 0.15 eV/Å. A learned potential proposes how the ions follow a strain or a field, and directions in which it slides are pinned. That can leave one cell's modulus a fifth too high. The moduli are Voigt's averages, an upper bound. Neighbours are counted within 1.32 times the cation's usual distance to its three nearest anions, and their means are over the cations. The mean bond length averages each kind of bond's median. The formation energy is from the elements' crystals and molecules, whose runs had their own cutoff and k-meshes, with no correction. The electrons' responses are plain r²SCAN's. The spectrum is of independent electrons on a finer mesh, with the empty bands raised by HSE06's shift. Tauc's line is fitted where α is 30,000 to 200,000 per cm, and no gap is given where it ends well below the cells' lowest transitions. The index is at 633 nm, from ε∞ in a finite field, with that spectrum's dispersion.", "check_against_measurements": {"summary": "Against measurements on dense films and bulk glasses of oxides and oxynitrides, this method's mean error, and its root-mean-square error in a change, were: density 1% low and 5% (45 cases); Young's modulus 18% low and 21% (29 cases); index 1% high and 3% (34 cases); dielectric constant κ 3% low and 37% (76 cases); Tauc gap 13% low and 23% (31 cases, and 1 with no value). Over amorphous materials of all sorts, they were 1% high and 2% for 50 bond lengths, and 1% high and 13% for 53 coordination numbers. No formation energy or thermal conductivity was compared.", "properties": {"density": {"bar": "met", "least_change_taken_as_resolved": "12%"}, "Young's modulus": {"bar": "missed, with an error in a change of 21% (23% among films), against a bar of 11% and 64% for predicting no change", "least_change_taken_as_resolved": "26%"}, "refractive index": {"bar": "missed, with an error in a change of 4.1% among films, against a bar of 3.5% and 19% for predicting no change", "least_change_taken_as_resolved": "7%"}, "dielectric constant κ": {"bar": "missed, with an error in a change of 37% (45% among films), against a bar of 15% and 90% for predicting no change", "least_change_taken_as_resolved": "57%"}, "Tauc gap": {"bar": "missed, with an error in a change of 23%, against a bar of 9% and 39% for predicting no change", "least_change_taken_as_resolved": "26%"}, "mean bond length": {"bar": "missed, with an error in a change of 2.7% among films, against a bar of 2% and 22% for predicting no change", "least_change_taken_as_resolved": "4%"}, "mean coordination number": {"bar": "missed, with an error in a change of 13% (15% among films), against a bar of 10% and 69% for predicting no change", "least_change_taken_as_resolved": "17%"}}}, "atoms_in_the_cell": {"O": 65, "Si": 23, "Zn": 3, "Zr": 8}, "density_g_per_cm3": 3.175, "youngs_modulus_gpa": 83.062, "mean_coordination": 4.353, "mean_bond_length_angstrom": 1.785, "formation_energy_ev_per_atom": -3.013, "static_dielectric_constant": 7.12, "refractive_index": 1.669, "tauc_gap_ev": 5.716, "bulk_modulus_gpa": 51.189, "shear_modulus_gpa": 33.777, "electronic_dielectric_constant": 2.733, "hse06_gap_between_levels_at_gamma_ev": 5.009, "failures": [], "structure_from_the_learned_potential": {"cubic_cell_side_angstrom": 11.161, "positions_angstrom": {"O": [[0.004, 5.135, 3.785], [7.983, 8.297, 2.845], [7.291, 4.847, 10.717], [9.976, 6.816, 6.877], [4.933, 3.61, 10.666], [2.721, 0.673, 3.216], [1.884, 9.379, 1.38], [1.212, 1.679, 10.551], [3.329, 3.339, 8.618], [0.798, 9.097, 3.821], [0.299, 0.084, 2.423], [8.416, 5.952, 4.115], [4.684, 10.223, 7.868], [3.109, 8.294, 8.648], [9.026, 3.607, 3.763], [8.446, 7.988, 0.198], [7.576, 6.973, 8.059], [3.76, 3.696, 3.41], [2.464, 6.144, 4.573], [10.891, 2.894, 7.074], [1.406, 6.29, 7.06], [4.979, 8.02, 6.635], [0.984, 0.662, 8.087], [5.248, 1.485, 8.524], [9.527, 0.715, 7.264], [9.064, 9.106, 7.669], [2.975, 5.359, 10.3], [5.977, 4.041, 1.806], [5.178, 3.42, 6.805], [10.117, 2.206, 0.69], [2.199, 5.208, 1.762], [6.184, 3.088, 4.235], [7.142, 2.275, 0.14], [4.338, 10.411, 1.892], [1.077, 6.809, 0.038], [5.561, 8.236, 9.397], [3.941, 5.719, 6.402], [0.92, 10.24, 9.991], [8.001, 8.036, 5.562], [8.284, 2.998, 6.72], [0.33, 7.983, 8.811], [3.291, 1.467, 6.724], [6.226, 8.702, 0.902], [0.678, 4.166, 11.075], [0.513, 8.803, 6.442], [6.576, 5.413, 6.184], [3.819, 8.636, 0.141], [9.322, 10.959, 9.903], [5.034, 1.666, 2.353], [9.667, 5.955, 10.088], [5.966, 7.158, 4.1], [9.573, 5.506, 1.802], [3.654, 8.059, 2.903], [3.189, 0.291, 9.665], [2.01, 3.922, 5.81], [2.92, 9.197, 5.427], [5.094, 5.309, 8.639], [0.921, 2.278, 4.202], [1.307, 2.514, 1.85], [8.138, 10.53, 1.261], [5.527, 10.618, 10.346], [4.95, 11.096, 4.429], [10.615, 8.726, 1.533], [1.123, 0.0, 5.491], [9.21, 2.538, 9.191]], "Si": [[7.564, 7.397, 4.153], [9.628, 5.03, 3.345], [1.783, 5.328, 0.246], [9.451, 2.305, 7.588], [7.789, 8.959, 1.363], [4.331, 0.397, 3.048], [0.52, 9.606, 2.311], [3.457, 9.087, 1.732], [4.092, 4.428, 9.59], [6.382, 3.703, 0.265], [4.248, 2.413, 7.619], [5.304, 5.037, 7.034], [1.267, 1.277, 2.967], [0.249, 7.411, 7.282], [8.564, 7.692, 7.06], [1.6, 0.504, 9.556], [2.356, 5.461, 6.065], [0.47, 2.638, 0.435], [1.34, 9.587, 5.271], [5.354, 9.052, 10.789], [4.694, 0.12, 9.137], [4.616, 8.549, 8.071], [5.213, 3.167, 2.96]], "Zn": [[7.727, 6.643, 9.864], [9.03, 4.209, 9.934], [3.987, 10.842, 5.984]], "Zr": [[10.118, 6.9, 0.576], [1.212, 1.911, 6.263], [1.839, 4.288, 3.51], [4.15, 7.505, 4.785], [1.807, 8.435, 10.1], [10.294, 10.425, 8.324], [8.635, 0.978, 0.118], [7.615, 3.964, 5.169]]}}, "structure_relaxed_by_dft": {"cubic_cell_side_angstrom": 11.095, "positions_angstrom": {"O": [[0.018, 5.142, 3.718], [7.966, 8.236, 2.806], [7.235, 4.837, 10.679], [9.878, 6.752, 6.827], [4.866, 3.617, 10.651], [2.693, 0.65, 3.231], [1.838, 9.319, 1.354], [1.203, 1.677, 10.505], [3.319, 3.334, 8.552], [0.744, 9.018, 3.795], [0.263, 0.086, 2.412], [8.376, 5.899, 4.065], [4.659, 10.18, 7.818], [3.086, 8.236, 8.556], [9.016, 3.558, 3.756], [8.367, 7.933, 0.138], [7.466, 6.91, 7.99], [3.765, 3.692, 3.479], [2.429, 6.117, 4.564], [10.828, 2.914, 7.132], [1.381, 6.257, 7.057], [4.994, 7.997, 6.563], [1.027, 0.66, 8.042], [5.261, 1.507, 8.458], [9.525, 0.69, 7.213], [8.966, 9.04, 7.637], [2.957, 5.388, 10.197], [5.955, 4.046, 1.844], [5.16, 3.432, 6.732], [10.044, 2.245, 0.713], [2.27, 5.169, 1.746], [6.19, 3.002, 4.237], [7.072, 2.266, 0.147], [4.284, 10.372, 1.82], [1.072, 6.783, 0.069], [5.535, 8.177, 9.334], [3.921, 5.719, 6.388], [0.955, 10.175, 9.943], [7.942, 7.999, 5.499], [8.215, 2.97, 6.764], [0.278, 7.949, 8.789], [3.286, 1.464, 6.657], [6.175, 8.637, 0.917], [0.686, 4.165, 11.017], [0.472, 8.757, 6.43], [6.563, 5.408, 6.095], [3.786, 8.584, 0.109], [9.36, 10.868, 9.851], [4.978, 1.671, 2.337], [9.613, 5.903, 9.952], [5.921, 7.08, 4.02], [9.493, 5.426, 1.731], [3.61, 8.007, 2.861], [3.219, 0.327, 9.645], [1.994, 3.899, 5.816], [2.877, 9.14, 5.396], [5.11, 5.284, 8.594], [0.894, 2.286, 4.205], [1.313, 2.508, 1.867], [8.093, 10.478, 1.22], [5.56, 10.559, 10.277], [4.943, 10.944, 4.367], [10.499, 8.674, 1.488], [1.076, 0.007, 5.45], [9.12, 2.445, 9.213]], "Si": [[7.516, 7.335, 4.098], [9.576, 4.99, 3.287], [1.801, 5.316, 0.249], [9.398, 2.26, 7.602], [7.754, 8.905, 1.332], [4.3, 0.381, 3.017], [0.472, 9.539, 2.284], [3.413, 9.039, 1.696], [4.076, 4.424, 9.528], [6.327, 3.696, 0.296], [4.245, 2.415, 7.548], [5.308, 5.045, 6.981], [1.237, 1.262, 2.986], [0.204, 7.356, 7.264], [8.467, 7.637, 7.004], [1.627, 0.508, 9.519], [2.337, 5.439, 6.061], [0.474, 2.642, 0.454], [1.293, 9.528, 5.239], [5.337, 8.998, 10.721], [4.713, 0.144, 9.086], [4.6, 8.503, 8.001], [5.198, 3.148, 2.982]], "Zn": [[7.628, 6.591, 9.794], [8.962, 4.151, 9.922], [3.965, 10.775, 5.936]], "Zr": [[10.04, 6.841, 0.511], [1.187, 1.912, 6.265], [1.839, 4.261, 3.49], [4.122, 7.466, 4.741], [1.815, 8.375, 10.046], [10.283, 10.302, 8.257], [8.6, 0.993, 0.072], [7.609, 3.911, 5.162]]}}, "run_times": ["melt and quench on the learned potential PET-MAD-S 1.6 (with VASP's single points, to correct its pressure), 6 runs (99 to 101 atoms): 6,332 to 6,980 s each on 4 vCPUs (AMD EPYC).", "r²SCAN+rVV10 relaxation in VASP, 6 runs (99 to 101 atoms): 484 to 3,423 s each on 16 vCPUs (AMD EPYC).", "r²SCAN response to a field in VASP, 4 runs (99 to 101 atoms): 1,276 to 2,604 s each on 16 vCPUs (AMD EPYC, Intel Xeon).", "r²SCAN+rVV10 force constants in VASP, 4 runs (99 to 101 atoms): 901 to 1,151 s each on 16 vCPUs (AMD EPYC, Intel Xeon).", "r²SCAN+rVV10 elastic constants in VASP, 6 runs (99 to 101 atoms): 1,491 to 2,845 s each on 16 vCPUs (AMD EPYC, Intel Xeon).", "HSE06 levels in VASP, 4 runs (99 to 101 atoms): 169 to 334 s each on 16 vCPUs (AMD EPYC, Intel Xeon).", "r²SCAN optical spectrum in VASP, 4 runs (99 to 101 atoms): 429 to 939 s each on 16 vCPUs (AMD EPYC, Intel Xeon).", "r²SCAN response to a field in VASP (again, by damped steps, as the Born charges had missed their sum rule), 2 runs (99 to 101 atoms): 1,734 to 1,912 s each on 16 vCPUs (Intel Xeon)."]}